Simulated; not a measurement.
{"formula": "LaNiCuIn2", "space_group": "P4/nmm", "property": "plasma frequency and Fermi velocity", "method": {"name": "r²SCAN", "program": "The DFT code and BoltzTraP2 26.3.1", "known_error": "In our tests on 28 metals, its plasma frequencies missed the measured ones by 13% in the median and were mostly too high, most of all in the magnets Fe and FeSn, at 1.7 and 2.6 times the measured."}, "notes": ["BoltzTraP2 interpolated the bands from 600 irreducible k-points. The sums over the Fermi surface are at 300 K, without spin–orbit coupling. The plasma frequency is Drude's, unscreened. All electrons are taken to have one mean free path λ, which isn't calculated. Correlations that make electrons heavier are left out."], "structure": {"origin_choice": 2, "cell": {"a": 4.575, "c": 10.049}, "sites": [["La", "2c", 0.25, 0.25, 0.24], ["Ni", "2c", 0.25, 0.25, 0.6232], ["Cu", "2a", 0.75, 0.25, 0], ["In", "2b", 0.75, 0.25, 0.5], ["In", "2c", 0.25, 0.25, 0.8712]], "relaxed_in": "r²SCAN", "starting_structure": "a calculated one from the Open Quantum Materials Database"}, "values": {"plasma_frequency_eV": 4.49, "rms_fermi_velocity_1e5_m_per_s": 5.06, "resistivity_times_mean_free_path_1e-16_ohm_m2": 12.9, "lowest_plasma_frequency_eV": 3.58, "highest_plasma_frequency_eV": 4.88, "resistivity_times_mean_free_path_along_best_axis_1e-16_ohm_m2": 10.8, "resistivity_times_mean_free_path_along_worst_axis_1e-16_ohm_m2": 21.7}, "ground_state": {"method": "r²SCAN", "program": "dft", "energy_above_hull_meV_per_atom": 58, "magnetic_order": "none"}, "notes_on_the_results": {"notes": ["The plasma frequency is 4.88 eV in the ab plane and 3.58 along c, with a root mean square of 4.49. On their own k-mesh, these sums have 0.63 states per eV and atom at the Fermi level.", "The resistivity times λ is 10.8 × 10⁻¹⁶ Ω m² in the ab plane and 21.7 along c, with a harmonic mean of 12.9."]}, "run_times": {"this_property": ["r²SCAN single point with band energies (10 atoms, 216 k-points, bands at 50 k-points): 27 s on 4 vCPUs (Intel Xeon).", "r²SCAN single point with band energies, 6 runs (10 atoms, 216 k-points): from 9 s (bands at 105 k-points) to 21 s (bands at 600 k-points) on 16 vCPUs (AMD EPYC), summing to 1.8 min.", "BoltzTraP2, band interpolation and Boltzmann transport, 4 runs (10 atoms, 8 bands): from 4 s (50 irreducible k-points) to 5 s (600 irreducible k-points) on 4 vCPUs (AMD EPYC), summing to 19 s.", "Together these used 32 vCPU-minutes."]}}